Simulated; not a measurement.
{"property": "hyperfine couplings of a paramagnetic defect, as ESR and ENDOR would see them", "host": "tetragonal SrTiO₃", "formula": "SrTiO3", "defect": "Re on a site of Ti", "symbol": "Re_Ti", "charge": 2, "spin_S": "1/2", "method": "Every coupling is calculated by DFT, and not measured, in the plane-wave PAW program VASP 6.6.1 (a patched build), with the tensors as in Szász, Hornos, Marsman and Gali (Phys. Rev. B 88, 075202). Each is under its method's name: the screened hybrid HSE06; DD-PBE0, an unscreened hybrid with a share of 1/ε∞ = 0.177 of exact exchange (with ε∞ from r²SCAN in our DFT code); the meta-GGA r²SCAN; or the GGA PBEsol. With less exact exchange a trapped carrier tends to spread further. The cell has 130 sites, on r²SCAN's lattice from our DFT code, with the Γ point alone, a cutoff of 400 eV and the PAW files O, Re_pv, Sr_sv_GW and Ti_sv. The starting structure and the spin came from an earlier search over sites, shapes and spins, in r²SCAN and HSE06 in our DFT code. HSE06 relaxed it at that spin, aiming at forces under 0.05 eV/Å. Each method was then made self-consistent at that one structure and spin, from HSE06's orbitals. The contact term includes VASP's perturbative term for the core's polarisation at O, Re and Ti, which VASP finds with a GGA's potential in every method. It leaves out the frozen core's polarisation at Sr. No quadrupole coupling is given for Re, as the field gradient there depends too much on the PAW file or on spin–orbit coupling. The calculation is scalar-relativistic, with no spin–orbit coupling, and so has no g shift and no orbital term. It has no vibrations either. Nuclear spins, moments and abundances are from EasySpin's table, after Stone (IAEA INDC(NDS)-0658 and 0650).", "lab_check": "For transition-metal guests' own nuclei, the method missed its check against 28 measured couplings: HSE06's median error in a coupling's size was 39%, with 8 within 30%. DD-PBE0's was 39%, r²SCAN's 51% and PBEsol's 48%. Even the 16 d³ and d⁵ ions of V to Fe, which have little orbital moment, were all too small in size in HSE06, by 30 to 57%. The 5 d⁷ and d⁸ ions of Co, Ni and Cu, whose orbital term is left out, were all too large, by 15 to 216%. For nuclei other than transition-metal guests' own, the method passed its check against 73 measured couplings of 45 centres: HSE06's median error in a coupling's size was 7%, with 65 within 30%. DD-PBE0's was 7%, r²SCAN's 10% and PBEsol's 19%. HSE06's median error in 16 measured quadrupole couplings' sizes was 8%, and 58 of 71 centres had the point group of their source's model. Signs weren't checked, and many of the measured values were read from abstracts or from others' tables. Another 8 measured centres have no finished calculation.", "known_error": "In tests in HSE06 on a few centres, the largest coupling of the atom with the most spin changed by up to 7% in a cell twice as large (5 centres, in SiC, AlN, Si₃N₄ and HfO₂), by up to 3% with a higher cutoff and finer grids (9 centres), and by under 1% when relaxed further (10). In the first two of those tests, weaker couplings changed by up to 11% and 6%. All of those were at the Γ point. For five more centres in smaller cells of InGaZnO₄, In₂O₃ and ZnO, three of them at a mean-value point, the higher cutoff and finer grids changed none by over 4%. In narrower gaps the spin reaches further, and the errors are larger: for Se⁺ in Si, in PBEsol, 512 sites on a mesh changed the nearest Si's coupling by about 20%, and a weaker one by over a factor of two. Each PAW file was tested on a few small radicals or free ions, against all-electron X2C in PySCF in the same functional, with the coupling's operator by our own code. Each isotope below has VASP's error in a for the worst test with s-like spin, and for the worst with pure p or d spin, whose a comes from polarisation alone, where there was such a test. Those errors are percentages of the all-electron HSE06 value, and a positive one lies on the side away from zero. With p or d spin, much of r²SCAN's and PBEsol's difference from HSE06 in a is this error in the core's treatment, so b and the atoms' spins compare the functionals more fairly. The field gradients weren't tested in that way. Quadrupole couplings of B, Zn, Ga, Ge and In may be somewhat off. Searching 47 defects again, with three times the random moves, found a state that was over 0.1 eV lower at 5 of their 154 stable charges (3%), all in oxides.", "definitions": "Couplings are for H = S·A·I, with the state's whole spin S, and include the sign of the isotope's magnetic moment. The isotropic part a is the contact term. The axial part b is half of the dipolar principal value of largest size, so an axial tensor has a + 2b along its axis and a − b across it. At g = 2, 28.0 MHz splits a line by 1 mT. Vzz is the electric field gradient's principal value of largest size, and η is |Vxx − Vyy|/|Vzz|. In the methods other than HSE06, b and Vzz are from the principal values whose axes lie nearest to HSE06's. An atom's spin is the net spin, in electrons, of all the space that is nearer to it than to any other atom, so a vacancy's is shared among its neighbours. The parts by angular momentum are those within its PAW sphere, which misses much of a diffuse orbital and can take in some of a neighbour's. Places are in Å from the defect's middle. They and the axes are in the Cartesian frame of the primitive cell below. A small v is a vacancy.", "notes": ["Spin lies in the d shell of Re. Except in high-spin d⁵ and octahedral d³, the missing orbital term can change its couplings by up to a factor of three, or even their sign.", "A list of an atom's neighbours stops at twelve, so more can lie within its range of lengths.", "No a is given for Re. ", "Re's b may be too large, through its PAW file.", "In the search for starts, HSE06's perfect cell of this host gained energy by distorting, so some of the distortion here may be the host's own."], "structure_in_HSE06": {"in_words": "One Re lies on a 6-fold site of Ti, with 6 O at 1.84 to 1.96 Å.", "atoms_as_element_x_y_z_spin": ["Re 0.00 0.00 0.00 0.66", "O -1.24 -1.36 0.03 -0.02", "O 1.28 1.34 -0.12 -0.02", "O 0.05 0.07 1.91 0.08", "O -1.40 1.31 -0.03 0.08", "O 1.43 -1.31 0.01 0.07", "O -0.03 -0.08 -1.96 0.06", "Sr 2.78 -0.01 -1.97 0.00", "Sr 0.00 -2.81 -1.97 0.00", "Sr 2.77 -0.02 2.02 0.00", "Sr -0.04 2.82 -1.97 0.00", "Sr -2.82 0.03 -1.96 0.00", "Sr -0.04 2.80 2.01 0.00", "Sr -0.02 -2.81 2.02 0.00", "Sr -2.82 0.00 2.01 0.00"]}, "spin_on_all_atoms_by_element": {"HSE06": {"O": 0.29, "Re": 0.66, "Sr": 0.01, "Ti": 0.05}, "DD-PBE0": {"O": 0.3, "Re": 0.63, "Sr": 0.01, "Ti": 0.07}, "r²SCAN": {"O": 0.29, "Re": 0.6, "Sr": 0.01, "Ti": 0.11}, "PBEsol": {"O": 0.3, "Re": 0.49, "Sr": 0.02, "Ti": 0.2}}, "isotopes": {"¹⁸⁷Re": {"I": "5/2", "γ/2π_MHz/T": 9.817, "Q_barn": 2.07, "natural_abundance_percent": 62.6, "tests_on_radicals": {"with pure d spin": {"all_electron_a_in_HSE06_MHz": -1908, "VASP's_error_percent": {"HSE06": -3, "r²SCAN": 2, "PBEsol": 18}}}}, "¹⁷O": {"I": "5/2", "γ/2π_MHz/T": -5.774, "Q_barn": -0.0256, "natural_abundance_percent": 0.038, "tests_on_radicals": {"with s-like spin": {"all_electron_a_in_HSE06_MHz": -275, "VASP's_error_percent": {"HSE06": 3, "r²SCAN": 15, "PBEsol": 6}}, "with pure p spin": {"all_electron_a_in_HSE06_MHz": -58.8, "VASP's_error_percent": {"HSE06": 5, "r²SCAN": 69, "PBEsol": 19}}, "VASP's_error_in_b_in_HSE06_percent": 2}}, "⁴⁷Ti": {"I": "5/2", "γ/2π_MHz/T": -2.404, "Q_barn": 0.302, "natural_abundance_percent": 7.44, "tests_on_radicals": {"with pure d spin": {"all_electron_a_in_HSE06_MHz": 54.8, "VASP's_error_percent": {"HSE06": 21, "r²SCAN": -7}}, "with s-like spin": {"all_electron_a_in_HSE06_MHz": -40.1, "VASP's_error_percent": {"HSE06": -18, "r²SCAN": 28, "PBEsol": -20}}, "VASP's_error_in_b_in_HSE06_percent": 6}}, "⁸⁷Sr": {"I": "9/2", "γ/2π_MHz/T": -1.851, "Q_barn": 0.305, "natural_abundance_percent": 7.0, "tests_on_radicals": {"with s-like spin": {"all_electron_a_in_HSE06_MHz": -405, "VASP's_error_percent": {"HSE06": -2, "r²SCAN": 24, "PBEsol": -1}}, "VASP's_error_in_b_in_HSE06_percent": 8}}}, "about_the_shells": "No symmetry was imposed on the runs. The approximate point group has those of the crystal's operations that keep the nearby atoms within 0.07 Å (0.2 Å in a flexible network, if its bonds match), and the main spins and their couplings within 15%, in HSE06 or on a mesh if one was run. Spins and tensors are averaged over it, since the supercell and its k-point often have less symmetry than the defect. Where they split like nuclei by more than that, the group found is too low. A shell is the nuclei of one element that lie about as far from the defect's middle and whose principal values match within about 5% of the largest, by symmetry or by chance. Its values are their mean, and its place, neighbours and axis are those of one of them. Only the defect's own atoms, those with the most spin and the most strongly coupled are given, and none that lies nearly as close to the defect's image in the next cell. The values are for one frozen structure, whose spin can be gathered on fewer atoms than ESR finds. A real centre that hops or tunnels between like distortions shows their average, and one on another of the host's sites may differ.", "approximate_point_group": "C1", "shells": [{"nucleus": "¹⁸⁷Re", "count": 1, "role": "the defect's own and the one with the most spin in HSE06", "place_Å": "0.00 0.00 0.00", "neighbours": "6 O at 1.84 to 1.96 Å", "spin_on_each_atom": {"HSE06": 0.655, "DD-PBE0": 0.628, "r²SCAN": 0.597, "PBEsol": 0.487}, "spin_in_its_sphere_in_HSE06": {"s": 0.006, "p": 0.005, "d": 0.687}, "axial_b_MHz": {"HSE06": -229, "DD-PBE0": -220, "r²SCAN": -192, "PBEsol": -174}, "axis_of_b_in_HSE06": "0.68 0.73 -0.04"}, {"nucleus": "¹⁷O", "count": 2, "place_Å": "0.05 0.07 1.91", "from_the_nearest_atom_with_the_most_spin_Å": 1.91, "neighbours": "1 Re at 1.91 Å, 1 Ti at 2.09 Å and 2 Sr at 2.73 Å", "spin_on_each_atom": {"HSE06": 0.083, "DD-PBE0": 0.082, "r²SCAN": 0.08, "PBEsol": 0.075}, "spin_in_its_sphere_in_HSE06": {"s": 0.001, "p": 0.054}, "isotropic_a_MHz": {"HSE06": -4.26, "DD-PBE0": -3.08, "r²SCAN": -8.92, "PBEsol": -0.15}, "core's_part_of_a_in_HSE06_MHz": 9.62, "axial_b_MHz": {"HSE06": -13.5, "DD-PBE0": -13.0, "r²SCAN": -12.1, "PBEsol": -10.6}, "principal_values_in_HSE06_MHz": [-31.3, 9.77, 8.7], "axis_of_b_in_HSE06": "0.74 -0.68 -0.01", "quadrupole_coupling_eQVzz/h_MHz": {"HSE06": -2.88, "DD-PBE0": -2.72, "r²SCAN": -2.6, "PBEsol": -2.2}, "η_in_HSE06": 0.82}, {"nucleus": "¹⁷O", "count": 1, "place_Å": "1.43 -1.31 0.01", "from_the_nearest_atom_with_the_most_spin_Å": 1.95, "neighbours": "1 Re at 1.95 Å, 1 Ti at 2.02 Å and 2 Sr at 2.72 to 2.74 Å", "spin_on_each_atom": {"HSE06": 0.07, "DD-PBE0": 0.07, "r²SCAN": 0.067, "PBEsol": 0.062}, "spin_in_its_sphere_in_HSE06": {"s": 0.001, "p": 0.043}, "isotropic_a_MHz": {"HSE06": -2.84, "DD-PBE0": -1.88, "r²SCAN": -7.05, "PBEsol": 0.64}, "core's_part_of_a_in_HSE06_MHz": 7.71, "axial_b_MHz": {"HSE06": -11.0, "DD-PBE0": -10.5, "r²SCAN": -9.64, "PBEsol": -8.28}, "principal_values_in_HSE06_MHz": [-24.8, 8.47, 7.8], "axis_of_b_in_HSE06": "0.06 0.01 1.00", "quadrupole_coupling_eQVzz/h_MHz": {"HSE06": -3.04, "DD-PBE0": -2.87, "r²SCAN": -2.73, "PBEsol": -2.35}, "η_in_HSE06": 0.47}, {"nucleus": "¹⁷O", "count": 1, "place_Å": "-0.03 -0.08 -1.96", "from_the_nearest_atom_with_the_most_spin_Å": 1.96, "neighbours": "1 Re at 1.96 Å, 1 Ti at 1.99 Å and 2 Sr at 2.73 to 2.80 Å", "spin_on_each_atom": {"HSE06": 0.062, "DD-PBE0": 0.061, "r²SCAN": 0.058, "PBEsol": 0.053}, "spin_in_its_sphere_in_HSE06": {"p": 0.036}, "isotropic_a_MHz": {"HSE06": -1.79, "DD-PBE0": -0.96, "r²SCAN": -5.59, "PBEsol": 1.21}, "core's_part_of_a_in_HSE06_MHz": 6.42, "axial_b_MHz": {"HSE06": -9.34, "DD-PBE0": -8.84, "r²SCAN": -7.96, "PBEsol": -6.67}, "principal_values_in_HSE06_MHz": [-20.5, 7.75, 7.35], "axis_of_b_in_HSE06": "0.74 -0.67 0.06", "quadrupole_coupling_eQVzz/h_MHz": {"HSE06": -3.07, "DD-PBE0": -2.9, "r²SCAN": -2.75, "PBEsol": -2.35}, "η_in_HSE06": 0.39}, {"nucleus": "¹⁷O", "count": 1, "place_Å": "-1.24 -1.36 0.03", "from_the_nearest_atom_with_the_most_spin_Å": 1.84, "neighbours": "1 Re at 1.84 Å, 1 Ti at 2.18 Å and 2 Sr at 2.75 Å", "spin_on_each_atom": {"HSE06": -0.017, "DD-PBE0": -0.015, "r²SCAN": -0.016, "PBEsol": -0.009}, "spin_in_its_sphere_in_HSE06": {"p": -0.021}, "isotropic_a_MHz": {"HSE06": 2.14, "DD-PBE0": 1.55, "r²SCAN": 1.77, "PBEsol": 0.78}, "core's_part_of_a_in_HSE06_MHz": -3.41, "axial_b_MHz": {"HSE06": -1.89, "DD-PBE0": -1.72, "r²SCAN": -1.74, "PBEsol": -1.18}, "principal_values_in_HSE06_MHz": [4.07, 3.99, -1.64], "axis_of_b_in_HSE06": "0.65 0.76 0.06", "quadrupole_coupling_eQVzz/h_MHz": {"HSE06": -0.73, "DD-PBE0": -0.66, "r²SCAN": -0.63, "PBEsol": -0.48}, "η_in_HSE06": 0.18}, {"nucleus": "¹⁷O", "count": 1, "place_Å": "1.28 1.34 -0.12", "from_the_nearest_atom_with_the_most_spin_Å": 1.85, "neighbours": "1 Re at 1.85 Å, 1 Ti at 2.16 Å and 2 Sr at 2.71 to 2.75 Å", "spin_on_each_atom": {"HSE06": -0.016, "DD-PBE0": -0.014, "r²SCAN": -0.015, "PBEsol": -0.009}, "spin_in_its_sphere_in_HSE06": {"p": -0.019}, "isotropic_a_MHz": {"HSE06": 2.01, "DD-PBE0": 1.46, "r²SCAN": 1.64, "PBEsol": 0.75}, "core's_part_of_a_in_HSE06_MHz": -3.17, "axial_b_MHz": {"HSE06": -1.78, "DD-PBE0": -1.62, "r²SCAN": -1.65, "PBEsol": -1.13}, "principal_values_in_HSE06_MHz": [3.86, 3.71, -1.54], "axis_of_b_in_HSE06": "0.71 0.70 -0.12", "quadrupole_coupling_eQVzz/h_MHz": {"HSE06": -0.95, "DD-PBE0": -0.87, "r²SCAN": -0.82, "PBEsol": -0.66}, "η_in_HSE06": 0.03}, {"nucleus": "⁴⁷Ti", "count": 1, "place_Å": "-0.02 0.04 -3.95", "from_the_nearest_atom_with_the_most_spin_Å": 3.95, "neighbours": "6 O at 1.89 to 2.01 Å", "spin_on_each_atom": {"HSE06": 0.01, "DD-PBE0": 0.015, "r²SCAN": 0.022, "PBEsol": 0.036}, "spin_in_its_sphere_in_HSE06": {"d": 0.01}, "isotropic_a_MHz": {"HSE06": 1.17, "DD-PBE0": 1.3, "r²SCAN": 1.09, "PBEsol": 2.02}, "core's_part_of_a_in_HSE06_MHz": 0.56, "axial_b_MHz": {"HSE06": 0.18, "DD-PBE0": 0.26, "r²SCAN": 0.39, "PBEsol": 0.64}, "principal_values_in_HSE06_MHz": [1.53, 1.02, 0.96], "axis_of_b_in_HSE06": "0.68 0.73 0.03", "quadrupole_coupling_eQVzz/h_MHz": {"HSE06": 9.41, "DD-PBE0": 9.32, "r²SCAN": 9.19, "PBEsol": 9.4}, "η_in_HSE06": 0.33}, {"nucleus": "⁸⁷Sr", "count": 1, "place_Å": "2.77 -0.02 2.02", "from_the_nearest_atom_with_the_most_spin_Å": 3.43, "neighbours": "12 O at 2.64 to 2.94 Å", "spin_on_each_atom": {"HSE06": 0.001, "DD-PBE0": 0.001, "r²SCAN": 0.001, "PBEsol": 0.002}, "spin_in_its_sphere_in_HSE06": {"d": 0.001}, "isotropic_a_MHz": {"HSE06": -0.51, "DD-PBE0": -0.58, "r²SCAN": -0.87, "PBEsol": -0.69}, "axial_b_MHz": {"HSE06": -0.13, "DD-PBE0": -0.13, "r²SCAN": -0.12, "PBEsol": -0.12}, "principal_values_in_HSE06_MHz": [-0.77, -0.41, -0.33], "axis_of_b_in_HSE06": "0.85 0.49 0.20", "quadrupole_coupling_eQVzz/h_MHz": {"HSE06": 9.08, "DD-PBE0": 9.12, "r²SCAN": 9.38, "PBEsol": 10.1}, "η_in_HSE06": 0.75}], "agreement_between_methods": {"about": "Each is against HSE06. The overlap is 1 − Σ|s − s′|/Σ(|s| + |s′|) over all atoms, and is 1 where their spins are the same. The counts and the mean are over the shells above that have a principal value of 5 MHz or more in HSE06, and the mean is of the changes' sizes, in the principal value whose axis lies nearest to that of HSE06's largest.", "DD-PBE0": {"overlap_of_the_atoms'_spins": 0.97, "shells_with_the_same_sign_of_a": "3 of 3", "same_strongest_shell": true, "mean_change_in_the_largest_principal_value_percent": 8}, "r²SCAN": {"overlap_of_the_atoms'_spins": 0.93, "shells_with_the_same_sign_of_a": "3 of 3", "same_strongest_shell": true, "mean_change_in_the_largest_principal_value_percent": 6}, "PBEsol": {"overlap_of_the_atoms'_spins": 0.81, "shells_with_the_same_sign_of_a": "1 of 3", "same_strongest_shell": true, "mean_change_in_the_largest_principal_value_percent": 36}}, "host_crystal": {"space_group": "I4/mcm", "primitive_cell_Å": ["-5.5178 0.0000 0.0000", "0.0000 -5.5178 0.0000", "2.7589 2.7589 3.9129"], "supercell_matrix": [[-2, 1, 0], [-1, -1, 1], [2, 1, 3]], "nearest_image_Å": 12.3}, "run_times": ["a rough start in PBEsol or PBEsol+U, an HSE06 relaxation, and the couplings in HSE06 and then in the three other methods, in VASP (130 atoms): 13,836 s on 16 vCPUs (AMD EPYC)."]}